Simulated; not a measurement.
{"material": "amorphous Al₆₁Ca₁₇B₁₄Si₈ oxide", "nominal_atomic_percent": {"Al": 24.85, "B": 5.7, "Ca": 6.92, "O": 59.27, "Si": 3.26}, "how_its_cells_were_made": "The learned potential PET-MAD-S 1.6 cooled 6 melts of about 98 atoms (starting temperature 3500 to 4100 K) at 97 to 110 K/ps, with its pressure corrected to DFT's, to 45% of their starting temperature, and then to 300 K in a few ps. VASP, in r²SCAN+rVV10 without spin, then relaxed each glass's atoms and volume at 0 K. Springs kept the hot anions from pairing. So fast a quench leaves more disorder than a real glass has, and the composition may really crystallise or unmix.", "cell": "Number 3 of 6. One cell's values scatter about the glass's.", "atoms_in_the_cell": {"Al": 24, "B": 6, "Ca": 7, "O": 58, "Si": 3}, "structure": {"method": "A learned potential's quench, last relaxed in r²SCAN+rVV10 by our DFT code.", "cubic_cell_side_angstrom": 10.379, "positions_angstrom": {"Al": [[5.68, 2.26, 9.07], [3.82, 2.92, 1.29], [8.99, 6.69, 7.36], [9.86, 9.91, 0.47], [4.08, 10.29, 7.84], [10.36, 7.02, 10.19], [3.97, 4.32, 8.8], [7.83, 3.68, 7.07], [0.29, 10.21, 5.05], [1.65, 2.65, 3.57], [5.69, 2.29, 6.14], [9.76, 2.45, 9.6], [0.88, 6.99, 4.86], [2.7, 1.53, 5.91], [3.63, 6.06, 0.52], [4.79, 1.41, 3.28], [3.25, 4.34, 5.67], [4.97, 9.73, 4.95], [6.65, 5.4, 9.1], [7.18, 2.04, 1.29], [0.96, 0.47, 7.99], [2.43, 9.08, 10.12], [6.23, 5.49, 4.76], [4.9, 7.62, 8.87]], "B": [[8.75, 10.35, 2.9], [9.23, 5.13, 5.08], [10.07, 2.02, 1.79], [1.75, 3.98, 0.08], [7.11, 8.15, 6.04], [1.44, 6.27, 2.1]], "Ca": [[5.23, 10.0, 0.86], [0.73, 4.08, 7.34], [7.84, 7.55, 3.04], [8.04, 2.32, 4.4], [2.67, 8.97, 2.97], [9.28, 4.77, 1.85], [8.07, 0.03, 7.75]], "O": [[0.72, 5.9, 0.96], [3.67, 0.01, 6.1], [1.54, 1.09, 4.58], [8.41, 9.29, 9.91], [6.56, 8.25, 1.29], [2.63, 4.93, 9.94], [7.08, 3.47, 2.39], [3.47, 7.64, 10.02], [4.87, 5.77, 9.41], [4.44, 7.4, 7.21], [5.09, 9.4, 8.94], [1.78, 3.85, 4.85], [4.18, 2.82, 9.86], [7.4, 1.96, 6.68], [4.61, 4.61, 1.46], [2.42, 9.95, 8.55], [9.16, 0.21, 4.19], [10.18, 0.74, 9.34], [10.35, 2.81, 2.89], [0.75, 6.27, 3.26], [6.74, 7.28, 9.24], [4.62, 10.06, 3.24], [2.75, 6.64, 1.98], [6.0, 3.83, 8.32], [5.33, 1.84, 1.65], [9.15, 9.28, 2.15], [10.23, 6.59, 8.54], [7.79, 5.44, 7.68], [4.0, 2.72, 5.65], [1.71, 1.87, 7.29], [8.64, 5.36, 3.92], [7.05, 4.96, 0.43], [9.09, 2.58, 0.88], [9.21, 3.96, 5.78], [6.42, 9.32, 5.88], [3.04, 4.46, 7.38], [5.84, 1.29, 4.66], [0.76, 3.53, 9.66], [6.26, 5.83, 2.99], [4.48, 5.59, 5.21], [9.88, 6.23, 5.78], [4.1, 8.15, 4.71], [0.9, 8.68, 4.52], [0.21, 0.84, 1.53], [6.91, 7.06, 5.22], [9.03, 3.19, 8.29], [3.33, 2.34, 3.0], [10.29, 10.23, 6.75], [8.15, 8.17, 6.93], [6.92, 1.53, 10.01], [2.26, 6.53, 5.8], [6.54, 3.95, 5.56], [5.05, 1.4, 7.7], [8.77, 6.98, 0.64], [0.71, 8.63, 0.08], [2.08, 3.4, 1.26], [7.79, 0.84, 2.43], [3.04, 9.99, 1.03]], "Si": [[7.59, 7.99, 0.09], [6.21, 4.74, 1.8], [3.81, 7.02, 5.79]]}}, "density": {"method": "The volume that VASP's r²SCAN+rVV10 gave after the learned potential's quench.", "known_error": "It was 4% from the measured density (root mean square) in 45 oxide glasses and dense films.", "g_per_cm3": 2.98}, "thermal_conductivity": {"method": "Calculated by the harmonic theory of Allen and Feldman, in r²SCAN+rVV10 without spin, by our plane-wave PAW DFT code. That relaxed the cell's atoms again at its volume, to 0.003 eV/Å, and found its force constants by perturbation theory, at 500 eV and Γ. They were interpolated to 4×4×4 wavevectors, with the long-ranged forces of the Born charges. A mode's diffusivity sums its couplings to the others by the heat flux, and we gave that sum's delta function a Gaussian's standard deviation of 1.5 meV, which is four spacings of the lower half of the modes. The modes have Bose–Einstein statistics, and the structure is frozen at every temperature. Anharmonicity, the long free paths of sound waves, any electrons' heat and a film's interfaces are left out.", "known_error": "It usually reads low, and it failed its check on films. For about 55 bulk oxide glasses at room temperature, it gave a median 0.8 of the measured value, and 0.65 to 1.1 for eight in ten. About a quarter of those were measured as diffusivities, which we multiplied by our own heat capacities. For 19 oxide and nitride films the median was 0.8 too, but that range was 0.5 to 1.6, and it predicted the changes between one laboratory's films no better than assuming none. In–Zn and In–Ga–Zn oxides read 0.45 to 0.75, and no oxide of Hf or Zr could be checked. Other temperatures are nearly unchecked, and the cold values can be much lower still, as Si₃N₄'s was at 100 K.", "at_300_k_w_per_m_k": 1.18, "along_x_y_and_z_at_300_k_w_per_m_k": [1.14, 1.14, 1.26], "by_temperature_w_per_m_k": {"100 K": 0.539, "150 K": 0.786, "200 K": 0.962, "250 K": 1.09, "300 K": 1.18, "400 K": 1.3, "500 K": 1.36, "600 K": 1.4}}, "dielectric_response": {"method": "Perturbation theory in r²SCAN+rVV10 by our DFT code, on a shifted 2×2×2 mesh, with the ions' part from the harmonic modes at Γ. One soft mode can dominate that part in a cell.", "known_error": "These weren't themselves checked against measurements. In 356 oxide cells both constants were a median 2% above those of a method in VASP, whose static constant erred by about 25% against measured oxides. That one was 1.6 to 1.8 times too high for five of nine films with much La or Zr, and only 0.4 to 0.6 of the four highest measured constants, those of Nb₂O₅, SrTa₂O₆, LaLuO₃ and a bismuth borate.", "electronic_dielectric_constant": 2.76, "static_dielectric_constant": 9.66, "mean_born_charges_e": {"Al": 2.74, "B": 2.11, "Ca": 2.4, "O": -1.8, "Si": 3.05}}, "run_times": ["r²SCAN+rVV10 relaxation, perturbation theory with a field and Allen–Feldman sums in our DFT code (98 atoms): 447 s on 16 vCPUs (AMD EPYC)."]}